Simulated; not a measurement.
{"reaction": "[Zr(OH)₂(H₂O)₆]²⁺ + C₂H₅NO₂ ⇌ [Zr(C₂H₄NO₂)(OH)(H₂O)₄]²⁺ + 3 H₂O", "what": "Exchange of hydroxide, oxide or water for C₂H₅NO₂, to give Zr(IV) with 1 × acetohydroxamate, at a net charge of +2", "ligand": {"name": "acetohydroxamate", "as_a_neutral_molecule": "C₂H₅NO₂", "SMILES_without_its_movable_protons,_and_with_its_donors_numbered": "CC(=[O:1])[N-:3][O-:2]"}, "about": "An equilibrium in water at 25 °C and infinite dilution, of the sort that decides what wet etches, cleans and polishes dissolve and keep in solution. A complex here has one central atom, and is given in its lowest form found, with whatever number of bound waters that has. Ions and ligands are crossed to fill series, so many of these species would really precipitate, polymerise or react further, or form too slowly to be seen, and none of that is considered.", "series": ["Exchange of hydroxide, oxide or water for C₂H₅NO₂, to give M(IV) with 1 × acetohydroxamate, at a net charge of +2", "Exchange of hydroxide, oxide or water for L, with a charge of 0, to give Zr(IV) with 1 × L, at a net charge of +2", "Exchange of hydroxide, oxide or water for C₂H₅NO₂, to give Zr(IV) with n × acetohydroxamate, at a net charge of +2", "Exchange of hydroxide, oxide or water for C₂H₅NO₂, to give Zr(IV) with 1 × acetohydroxamate, at a net charge of q"], "method": {"solvent": "There are two models of the water, both inside a continuum. The fuller one gives each solute 12 explicit outer waters, beyond any that are bound to its centre. The other has no outer waters. The continuum has no hydrogen bonds, and hydrates small or highly charged ions too weakly, so without outer waters a reaction that neutralises charge is often too favourable by many powers of ten.", "structures": "The learned potential OrbMol-v2, with a cheap continuum and corrections from DFT, searched the number of bound waters, the donors, the protons' places, the shape and the conformation. The lowest forms were then relaxed in B3LYP-D4 by PySCF, in C-PCM water with SMD's radii, with def2-SVP on H to F, def2-TZVP on heavier atoms (less the main groups' f functions), and diffuse functions on N, chalcogens and halogens. They were ranked by their free energy in ωB97M-V, the main method, less 8 kJ/mol for each bound water, which is our estimate of its gain from outer waters. The lowest was given outer waters, as were any close second and any likely form with one or two more bound waters, which may last only among outer ones. The lowest of those was then taken, by that method and the potential's vibrations, or by DFT's own where those were in doubt. It's used in every method. The model with no outer waters uses the form from which that cluster was begun, which needn't be its own lowest. Except under its clusters, a species is described below as it is with no outer waters.", "outer_waters": "The learned potential searched about 250 arrangements of the outer waters on that form, and B3LYP-D4 relaxed the whole of the likeliest cluster in which the solute keeps its protons and ligands. Its vibrations are from one-sided differences of DFT's forces, less the potential's estimate of their anharmonic error. A solute X has the chemical potential of X(H₂O)₁₂, less that of (H₂O)₁₂ at a twelfth of the liquid's concentration. One minimum so stands for the liquid's many arrangements. Bound waters may come off as it relaxes, which leaves more than 12 outer ones, and those further ones are subtracted at water's own chemical potential. The solute's conformation isn't searched again among the waters, so it may keep an inner hydrogen bond that they would really open. A free ligand, or an ion with only water's ligands, usually has the mean of two or three independent searches. Any CCSD(T) value with outer waters is ωB97M-V's, plus what CCSD(T) changes in the reaction without them, in which each proton is for this counted as H₃O⁺ less H₂O. There is none if a species has another form among the waters.", "free_energies": "All methods share the terms for nuclear motion: a rigid rotor with B3LYP-D4's unscaled harmonic vibrations, from differences of its forces, with Grimme's free-rotor entropy for modes under about 100 cm⁻¹. Small imaginary wavenumbers, which waters' nearly free turns often give, count as real. The terms include the spin's multiplicity and the symmetry number, which for a complex and its clusters is that of its donors on the nearest ideal polyhedron, halved if it's chiral and its ligand isn't. A linear complex has the whole molecule's, if that is larger. Other forms, conformers and orbital degeneracy aren't counted. Solutes are at 1 mol/L, and water is the pure liquid.", "stand_ins": "So it searched again, with a closed-shell element standing in for the centre, for the outer waters of [Zr(OH)₂(H₂O)₆]²⁺, and for the outer waters of [Zr(C₂H₄NO₂)(OH)(H₂O)₄]²⁺. DFT relaxed both results with the real element, and the second was taken if it was clearly lower or a new form.", "energies": "Final energies are single points by PySCF, in the def2-TZVPD basis with density fitting, in SMD's continuum of water at 25 °C, with SMD18's radii for Br and I and at least 2 Å for each metal. Elements past Kr have def2's scalar-relativistic core potentials, and there is no other relativity, no spin–orbit coupling and no counterpoise correction. The second continuum is C-PCM, with 1.2 times the van der Waals radii (1.32 Å for H, and at least 2.4 Å for metals) and no surface tensions. The values in a vacuum are on the same structures. There most ions with two or more negative charges don't bind their last electrons, which only the basis holds in. CCSD(T) is a composite estimate of its basis limit in a vacuum, with ωB97M-V's solvation energy added: Hartree–Fock in quadruple zeta, MP2's correlation extrapolated from triple and quadruple zeta (both by PySCF), and Psi4's DLPNO-CCSD(T) less its local MP2 in triple zeta, with its normal cut-offs, but for a tight one on pairs and looser ones on triples. The bases are jun-cc-pV(n+d)Z for H, B to F and Al to Cl, cc-pwCVnZ for the d block, and aug-cc-pwCVnZ less its highest diffuse shell for the heavier p block, with core potentials from Cu on. The d block's outer cores and the heavier p block's d shells are correlated, and other cores are frozen. On 14 small reactions of ours, the local approximation was 0.014 eV (0.6% of their mean size) from canonical CCSD(T) on average, and at most 0.04 eV (3%), and bound every complex a little too weakly. ", "water": "With outer waters, a water molecule's chemical potential is the step from (H₂O)₁₂ to (H₂O)₁₃, by the means of about 16 searches of each. Without them, it's that of one molecule in the continuum, at 55.34 mol/L.", "properties": "Charges, spins and Wiberg's bond orders are of ωB97M-V's orbitals in SMD, in intrinsic atomic orbitals that are built on the free atoms' Hartree–Fock orbitals. The frontier levels are that calculation's too, where the lowest empty one is often a diffuse state, and the dipole is about the centre of mass.", "tests": "Of 464 species that were searched again with twice the starts, 13 came out over 14 kJ/mol lower with outer waters, which is 2.5 powers of ten in a constant, and 13 as much higher. The largest fall was 25 kJ/mol. Of 925 searches of outer waters on ions that had several, 1 ended over 25 kJ/mol above their middle one, or the lower of two. Such a stray is left out, but wouldn't be noticed in a complex with a ligand, which nearly always has only one. In 189 reactions with no outer waters, ωB97M-V/def2-QZVPPD was 2.9 kJ/mol from the main method on average (4.2% of their free energies' mean size). In 189 reactions with no outer waters, ωB97M-V by Psi4 was 0.9 kJ/mol from the main method on average (1.3% of their free energies' mean size).", "runs": "The runs below include those on rival forms, whose warnings needn't apply to the forms that are used."}, "results": [{"model": "with 12 outer waters", "equation": "[Zr(OH)₂(H₂O)₆]²⁺ + C₂H₅NO₂ ⇌ [Zr(C₂H₄NO₂)(OH)(H₂O)₄]²⁺ + 3 H₂O", "known_error": "We found too few measured constants of this sort to check it. As a rough guide, this is the check of our binding constants. Against 553 binding constants that were measured, or follow from measured constants, ωB97M-V's values with 12 outer waters were 2.5 powers of ten off on average (50% of their mean size), with a mean error of +1.8.", "scatter": "Independent searches of one solute's outer waters scatter by about 6 kJ/mol, which here is a standard deviation of about 1.4 in the value.", "log₁₀ K of exchange": {"ωB97M-V": 6.5, "PBE0-D3(BJ)": 10.8, "r²SCAN-D4": 8.2, "CCSD(T)": 8.4}, "agreement": "The 4 methods agree in sign, and span 4.3, or 66% of ωB97M-V's value. They share the structures and the model of the water, whose errors aren't in that spread."}, {"model": "with no outer waters", "equation": "[Zr(OH)₂(H₂O)₆]²⁺ + C₂H₅NO₂ ⇌ [Zr(C₂H₄NO₂)(OH)(H₂O)₄]²⁺ + 3 H₂O", "known_error": "We found too few measured constants of this sort to check it. As a rough guide, this is the check of our binding constants. Against 553 binding constants that were measured, or follow from measured constants, ωB97M-V's values with no outer waters were 9.3 powers of ten off on average (185% of their mean size), with a mean error of +9.3.", "log₁₀ K of exchange": {"ωB97M-V": 12.4, "PBE0-D3(BJ)": 13.8, "r²SCAN-D4": 12.0, "LC-ωPBE-D3(BJ)": 14.2, "CCSD(T)": 14.2}, "agreement": "The 5 methods agree in sign, and span 2.2, or 18% of ωB97M-V's value. They share the structures and the model of the water, whose errors aren't in that spread.", "in_another_continuum": {"ωB97M-V in C-PCM": 12.3}}], "free_energy's_parts_kJ_per_mol": {"ωB97M-V energy in a vacuum": -48.5, "ωB97M-V SMD solvation": 28.5, "B3LYP-D4 nuclear motion, with spin and symmetry": -50.5, "total with no outer waters": -70.6, "ωB97M-V change to the model with outer waters": 33.5, "total with 12 outer waters": -37.0}, "species": [{"species": "[Zr(OH)₂(H₂O)₆]²⁺", "spin": "singlet", "coordination_number": 8, "shape": "dodecahedral", "bonds_to_the_centre": [{"donor": "OH", "B3LYP-D4_lengths_Å": [1.996, 2.001], "ωB97M-V_bond_orders": [0.89, 0.87]}, {"donor": "H₂O", "B3LYP-D4_lengths_Å": [2.3, 2.323, 2.332, 2.338, 2.381, 2.392], "ωB97M-V_bond_orders": [0.33, 0.32, 0.32, 0.32, 0.28, 0.27]}], "ωB97M-V_charges_e": {"Zr": 1.77, "H₂O, on average": 0.18, "OH, on average": -0.44}, "most_positive_proton": {"on": "O", "ωB97M-V_charge_e": 0.444, "B3LYP-D4_bond_length_Å": 0.972}, "ωB97M-V_levels_eV": {"highest filled": -11.054, "lowest empty": 0.344}, "ωB97M-V_dipole_D": 14.17, "ωB97M-V_SMD_solvation_energy_kJ_per_mol": -979.8, "CCSD_T1_diagnostic": 0.0147, "B3LYP-D4_zero_point_energy_kJ_per_mol": 458.8, "symmetry_number": 1.0, "searched": {"relaxations by the learned potential": 264, "constitutions ranked by DFT": 17, "forms that DFT began to relax": 6}, "other_forms": [{"form": "[Zr(OH)₂(H₂O)₅]²⁺", "spin": "singlet", "shape": "pentagonal bipyramidal", "donors": {"H₂O": 5, "OH": 2}, "free_energy_above_it_with_no_outer_waters_kJ_per_mol": {"ωB97M-V": -6.2, "PBE0-D3(BJ)": -12.3, "r²SCAN-D4": -5.9, "LC-ωPBE-D3(BJ)": -12.0}}, {"form": "[Zr(OH)₂(H₂O)₄]²⁺", "spin": "singlet", "shape": "octahedral", "donors": {"H₂O": 4, "OH": 2}, "free_energy_above_it_with_no_outer_waters_kJ_per_mol": {"ωB97M-V": -8.0, "PBE0-D3(BJ)": -19.2, "r²SCAN-D4": -4.3, "LC-ωPBE-D3(BJ)": -20.5}}], "forms_compared_with_outer_waters": {"about": "Each is from its own search, and as DFT left it. Their free energies are by ωB97M-V and the learned potential's vibrations, and are unsure by about 10 kJ/mol. ", "forms": [{"form": "[Zr(OH)₂(H₂O)₆]²⁺", "spin": "singlet", "shape": "dodecahedral", "donors": {"H₂O": 6, "OH": 2}, "free_energy_kJ_per_mol": 0}, {"form": "[Zr(OH)₂(H₂O)₅]²⁺", "spin": "singlet", "shape": "capped trigonal prismatic", "donors": {"H₂O": 5, "OH": 2}, "free_energy_kJ_per_mol": 5}]}, "its_clusters_with_outer_waters": [{"hydrogen_bonds_given_to_the_outer_waters": 10, "hydrogen_bonds_taken_from_them": 3, "ωB97M-V_charge_on_them_e": 0.53, "B3LYP-D4_bonds_to_the_centre_Å": {"OH": [2.053, 2.084], "H₂O": [2.242, 2.257, 2.299, 2.326, 2.329, 2.366]}, "ωB97M-V_chemical_potential_less_that_with_no_outer_waters_kJ_per_mol": -45.2}, {"hydrogen_bonds_given_to_the_outer_waters": 12, "hydrogen_bonds_taken_from_them": 3, "ωB97M-V_charge_on_them_e": 0.61, "B3LYP-D4_bonds_to_the_centre_Å": {"OH": [2.061, 2.082], "H₂O": [2.25, 2.255, 2.301, 2.322, 2.337, 2.343]}, "ωB97M-V_chemical_potential_less_that_with_no_outer_waters_kJ_per_mol": -49.7}]}, {"species": "C₂H₅NO₂", "spin": "singlet", "the_ligands'_movable_protons_are_on": {"amide N": 1, "O on N": 1}, "most_positive_proton": {"on": "O", "ωB97M-V_charge_e": 0.414, "B3LYP-D4_bond_length_Å": 0.982}, "ωB97M-V_most_negative_donor's_charge_e": -0.68, "ωB97M-V_levels_eV": {"highest filled": -9.437, "lowest empty": 1.103}, "ωB97M-V_dipole_D": 4.94, "ωB97M-V_SMD_solvation_energy_kJ_per_mol": -39.8, "CCSD_T1_diagnostic": 0.0153, "B3LYP-D4_zero_point_energy_kJ_per_mol": 201.1, "symmetry_number": 1, "searched": {"relaxations by the learned potential": 132, "constitutions ranked by DFT": 3, "forms that DFT began to relax": 4}, "its_clusters_with_outer_waters": [{"hydrogen_bonds_given_to_the_outer_waters": 2, "hydrogen_bonds_taken_from_them": 3, "ωB97M-V_charge_on_them_e": -0.04, "ωB97M-V_chemical_potential_less_that_with_no_outer_waters_kJ_per_mol": 6.0}, {"hydrogen_bonds_given_to_the_outer_waters": 2, "hydrogen_bonds_taken_from_them": 3, "ωB97M-V_charge_on_them_e": 0.0, "ωB97M-V_chemical_potential_less_that_with_no_outer_waters_kJ_per_mol": 9.5}, {"hydrogen_bonds_given_to_the_outer_waters": 2, "hydrogen_bonds_taken_from_them": 3, "ωB97M-V_charge_on_them_e": -0.02, "ωB97M-V_chemical_potential_less_that_with_no_outer_waters_kJ_per_mol": 3.8}]}, {"species": "[Zr(C₂H₄NO₂)(OH)(H₂O)₄]²⁺", "spin": "singlet", "coordination_number": 7, "shape": "pentagonal bipyramidal", "opposite_each_other": ["H₂O and OH"], "bonds_to_the_centre": [{"donor": "O on N of C₂H₄NO₂", "B3LYP-D4_lengths_Å": [2.117], "ωB97M-V_bond_orders": [0.63]}, {"donor": "carbonyl O of C₂H₄NO₂", "B3LYP-D4_lengths_Å": [2.174], "ωB97M-V_bond_orders": [0.5]}, {"donor": "OH", "B3LYP-D4_lengths_Å": [1.932], "ωB97M-V_bond_orders": [1.05]}, {"donor": "H₂O", "B3LYP-D4_lengths_Å": [2.248, 2.263, 2.276, 2.304], "ωB97M-V_bond_orders": [0.38, 0.37, 0.33, 0.33]}], "ωB97M-V_charges_e": {"Zr": 1.76, "C₂H₄NO₂": -0.26, "H₂O, on average": 0.21, "OH": -0.35}, "the_ligands'_movable_protons_are_on": {"amide N": 1}, "most_positive_proton": {"on": "O", "ωB97M-V_charge_e": 0.448, "B3LYP-D4_bond_length_Å": 0.972}, "ωB97M-V_levels_eV": {"highest filled": -9.651, "lowest empty": 0.377}, "ωB97M-V_dipole_D": 13.46, "ωB97M-V_SMD_solvation_energy_kJ_per_mol": -898.8, "CCSD_T1_diagnostic": 0.0167, "B3LYP-D4_zero_point_energy_kJ_per_mol": 467.4, "symmetry_number": 0.5, "searched": {"relaxations by the learned potential": 176, "constitutions ranked by DFT": 32, "forms that DFT began to relax": 9}, "other_forms": [{"form": "[Zr(C₂H₄NO₂)(OH)(H₂O)₅]²⁺", "spin": "singlet", "shape": "dodecahedral", "donors": {"carbonyl O of C₂H₄NO₂": 1, "O on N of C₂H₄NO₂": 1, "H₂O": 5, "OH": 1}, "the_ligands'_movable_protons_are_on": {"amide N": 1}, "free_energy_above_it_with_no_outer_waters_kJ_per_mol": {"ωB97M-V": 18.8, "PBE0-D3(BJ)": 25.9, "r²SCAN-D4": 18.0, "LC-ωPBE-D3(BJ)": 25.6}}], "B3LYP-D4_harmonic_wavenumbers_cm⁻¹": "25 55 67 91 101 107 137 144 146 162 168 176 181 187 208 214 222 234 255 262 268 286 303 317 332 350 359 384 388 452 541 549 553 560 609 621 630 654 692 1003 1034 1041 1144 1326 1368 1412 1428 1526 1554 1567 1572 1574 1644 3049 3134 3167 3557 3733 3734 3736 3738 3814 3814 3814 3816 3857", "B3LYP-D4_atoms_Å": "Zr 0.000 0.000 0.000; C 1.305 -1.069 4.114; C 0.791 -0.435 2.871; O 0.826 -1.023 1.732; N 0.266 0.769 2.877; O -0.176 1.257 1.694; H 2.369 -1.313 3.975; H 1.185 -0.409 4.983; H 0.760 -2.010 4.284; O 0.175 -2.193 -0.463; O -0.709 -0.208 -2.182; O -0.974 1.951 -0.607; O 1.701 0.511 -0.760; O -2.150 -0.642 0.384; H -2.609 -1.278 -0.190; H 2.262 0.715 -1.519; H -0.325 -2.617 -1.180; H -1.541 -0.671 -2.380; H -1.536 1.966 -1.399; H 0.167 1.369 3.697; H 0.239 -2.828 0.270; H -0.059 -0.514 -2.837; H -1.409 2.496 0.071; H -2.809 0.020 0.653", "forms_compared_with_outer_waters": {"about": "Each is from its own search, and as DFT left it. Their free energies are by ωB97M-V and the learned potential's vibrations, and are unsure by about 10 kJ/mol. ", "forms": [{"form": "[Zr(C₂H₄NO₂)(OH)(H₂O)₄]²⁺", "spin": "singlet", "shape": "pentagonal bipyramidal", "donors": {"carbonyl O of C₂H₄NO₂": 1, "O on N of C₂H₄NO₂": 1, "H₂O": 4, "OH": 1}, "the_ligands'_movable_protons_are_on": {"amide N": 1}, "free_energy_kJ_per_mol": 0}, {"form": "[Zr(C₂H₄NO₂)(OH)(H₂O)₅]²⁺", "spin": "singlet", "shape": "dodecahedral", "donors": {"carbonyl O of C₂H₄NO₂": 1, "O on N of C₂H₄NO₂": 1, "H₂O": 5, "OH": 1}, "the_ligands'_movable_protons_are_on": {"amide N": 1}, "free_energy_kJ_per_mol": 6}]}, "its_clusters_with_outer_waters": [{"hydrogen_bonds_given_to_the_outer_waters": 10, "hydrogen_bonds_taken_from_them": 3, "ωB97M-V_charge_on_them_e": 0.63, "B3LYP-D4_bonds_to_the_centre_Å": {"O on N of C₂H₄NO₂": [2.145], "carbonyl O of C₂H₄NO₂": [2.189], "OH": [1.968], "H₂O": [2.211, 2.247, 2.275, 2.318]}, "ωB97M-V_chemical_potential_less_that_with_no_outer_waters_kJ_per_mol": -34.6}], "the_first_cluster's_B3LYP-D4_atoms_Å": "Zr 0.000 0.000 0.000; C 1.490 -0.489 4.182; C 1.054 -0.009 2.842; O 0.694 -0.813 1.910; N 1.014 1.269 2.556; O 0.610 1.595 1.299; H 2.345 -1.171 4.058; H 1.773 0.344 4.837; H 0.667 -1.058 4.641; O -0.845 -2.091 0.302; O -1.004 -0.590 -2.004; O -0.116 1.869 -1.175; O 1.689 -0.453 -0.902; O -2.089 0.535 0.633; H -2.861 0.441 0.012; H 1.824 -0.637 -1.851; H -1.587 -2.363 -0.288; H -1.493 0.115 -2.508; H 0.212 1.907 -2.121; H 1.282 2.061 3.174; H -1.239 -2.141 1.212; H -1.648 -1.339 -1.969; H -0.935 2.434 -1.105; H -2.256 1.315 1.242; O -2.325 3.671 -3.723; H -2.273 3.775 -2.744; H -1.458 3.950 -4.056; O 0.992 4.286 1.165; H 1.571 4.594 0.451; H 0.895 3.309 1.041; O 1.726 3.706 3.794; H 1.528 4.136 2.932; H 1.080 4.074 4.415; O -2.470 2.482 2.368; H -3.393 2.556 2.653; H -2.232 3.374 2.019; O -2.659 0.999 -3.396; H -2.513 1.958 -3.605; H -2.887 0.573 -4.236; O -2.294 3.413 -1.007; H -2.149 4.024 -0.241; H -3.050 2.857 -0.763; O -4.035 0.154 -1.176; H -4.935 0.495 -1.057; H -3.691 0.549 -2.014; O -1.648 4.831 1.196; H -1.890 5.735 1.447; H -0.657 4.786 1.189; O -2.262 -1.653 2.572; H -3.118 -2.108 2.596; H -2.431 -0.824 2.081; O 0.839 1.947 -3.653; H 0.141 2.201 -4.277; H 1.015 0.994 -3.837; O 1.212 -0.771 -3.687; H 0.343 -0.947 -3.265; H 1.305 -1.411 -4.408; O -2.944 -2.364 -1.400; H -3.357 -3.034 -1.966; H -3.576 -1.612 -1.320"}], "run_times": ["a search by a learned potential (OrbMol-v2, with a cheap continuum), with single points by B3LYP-D4 in C-PCM water in PySCF, 3 runs (3 to 26 atoms): 18 to 331 s each on 8 vCPUs (AMD EPYC).", "relaxation of the likeliest forms by B3LYP-D4 in C-PCM water, in PySCF, 2 runs (20 to 26 atoms): 245 to 623 s each on 8 vCPUs (AMD EPYC, Intel Xeon).", "a search by a learned potential (OrbMol-v2, with a cheap continuum), with single points and forces by B3LYP-D4 in C-PCM water in PySCF, 2 runs (26 to 30 atoms): 395 to 1,264 s each on 8 vCPUs (AMD EPYC).", "relaxation of the likeliest forms by B3LYP-D4 in C-PCM water, in PySCF, 2 runs (3 to 10 atoms): 17 to 96 s each on 4 vCPUs (AMD EPYC).", "vibrations by B3LYP-D4 in C-PCM water, in PySCF, 2 runs (3 to 10 atoms): 5 to 99 s each on 4 vCPUs (AMD EPYC).", "def2-TZVPD single points in PySCF, in four functionals in SMD water, and in ωB97M-V also in C-PCM and a vacuum, 13 runs (3 to 27 atoms): 11 to 1,147 s each on 4 vCPUs (AMD EPYC, Intel Xeon).", "vibrations by B3LYP-D4 in C-PCM water, in PySCF, 6 runs (17 to 27 atoms): 236 to 1,264 s each on 16 vCPUs (AMD EPYC, Intel Xeon).", "a search of outer waters by a learned potential (OrbMol-v2, with a cheap continuum), 9 runs (46 to 63 atoms): 570 to 1,385 s each on 32 vCPUs (AMD EPYC, Intel Xeon).", "relaxation with outer waters by B3LYP-D4 in C-PCM water, in PySCF, 13 runs (46 to 60 atoms): 311 to 1,920 s each on 16 vCPUs (AMD EPYC, Intel Xeon).", "a search of outer waters by a learned potential (OrbMol-v2, with a cheap continuum), with a closed-shell stand-in for the centre, 6 runs (56 to 63 atoms): 957 to 2,513 s each on 32 vCPUs (AMD EPYC, Intel Xeon).", "def2-TZVPD single points in PySCF, in three functionals in SMD water, 4 runs (59 to 63 atoms): 894 to 1,449 s each on 32 vCPUs (AMD EPYC, Intel Xeon).", "def2-TZVPD single points in PySCF, in three functionals in SMD water, 5 runs (46 to 56 atoms): 587 to 1,164 s each on 16 vCPUs (AMD EPYC).", "vibrations with outer waters by B3LYP-D4 in C-PCM water, in PySCF, 12 runs (46 to 60 atoms): 1,559 to 5,910 s each on 32 vCPUs (AMD EPYC, Intel Xeon).", "relaxation of the likeliest forms by B3LYP-D4 in C-PCM water, in PySCF (30 atoms): 917 s on 16 vCPUs (AMD EPYC).", "relaxation with outer waters by B3LYP-D4 in C-PCM water, in PySCF, 2 runs (63 atoms): 1,152 to 1,537 s each on 32 vCPUs (AMD EPYC)."]}